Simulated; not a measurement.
{"material": "amorphous SiO₂/largely crystalline HfO₂ with an oxide layer of 75% Ce and 25% Ac", "family": "dipole layers between amorphous silica and largely crystalline hafnia", "design": {"dopant": "Ac", "codopant": "Ce", "share": 75}, "added_cations_1e14_per_cm2": {"Ac": 1.81, "Ce": 5.44}, "method": "Learned potentials made this structure. NEP89 quenched the two films, and PET-MAD relaxed them, and then, with every mass set to 25 u, melted the middle of the stack at 5000 K, held it at 3200 K for 4.5 ps, cooled it to 1400 K in 9 ps and then to 100 K, and relaxed it. r²SCAN at 500 eV (PAW, Γ point, dipole correction) then relaxed it for up to 12 steps, towards 0.12 eV/Å. Atoms tagged 0 stayed where the potentials put them, and those tagged 2 moved as one body. The undoped stacks' and crystalline oxides' values were calculated beforehand in the DFT code, with the same PAW files. A threshold shift is the vacuum step of a blank, which is the same stack with a layer of HfO₂, less this stack's.", "check_against_measurements": "This method missed its check: for six elements, differences between mean shifts were 0.32 V off, where 0.25 was allowed and predicting no change gives 0.44. That supports a large change's direction, and not its size. The other quantities are unchecked. No measured shift was compared for Ac. No measured shift was compared for Ce.", "limits": "There is no silicon channel, gate metal or fixed charge, and the layer was put at the interface by hand. The potentials have no explicit long-range electrostatics. PET-MAD's energies favour large dipoles more than r²SCAN's do, so it probably exaggerates differences between layers. The slab's free faces can set its gap. The melt's height is fixed by an assumed volume for each oxide, which the added thickness mostly repeats.", "note": "This is one small glass. Its step scatters from glass to glass by 0.6 to 1.2 V, depending on the layer, so only the mean of many is a prediction. A state's shares are as the DFT code divides it among the atoms, and another division would give other shares.", "zero_of_the_shifts": "The blank only adds HfO₂ to HfO₂, which should shift nothing, yet its vacuum step lies 0.26 ± 0.05 V from that of the stack with no layer, for an unknown cause. So the zero of these shifts is unsure by about that much, and those from the blank were mostly more negative than the measured ones.", "threshold_shift_of_all_cells_V": {"mean": -0.595, "standard_error": 0.069, "cells": 121, "mean_from_the_stack_with_no_layer": -0.328}, "r2SCAN": {"vacuum_step_hafnia_less_silica_eV": -1.751, "slab_gap_eV": 1.581, "highest_filled_state_shares": {"O": 0.92, "Si": 0.02, "Hf": 0.0, "Ce": 0.05, "Ac": 0.0}, "lowest_empty_state_shares": {"O": 0.03, "Si": 0.0, "Hf": 0.0, "Ce": 0.97, "Ac": 0.0}, "threshold_shift_V": 0.801, "largest_force_left_eV_per_angstrom": 0.36, "dopants": {"Ac": {"effective_coordination_number": 6.06, "oxygen_bond_angstrom": 2.617, "share_of_its_oxygens_on_Si": 0.53, "share_of_its_oxygens_on_Hf": 0.27}, "Ce": {"effective_coordination_number": 4.95, "oxygen_bond_angstrom": 2.242, "share_of_its_oxygens_on_Si": 0.35, "share_of_its_oxygens_on_Hf": 0.5}}, "Si_O_Si_bridges": 42, "oxygens_on_one_Si": 12, "O_O_bonds": 0}, "structure_from_the_learned_potentials": {"cell_angstrom": [10.5, 10.5, 30.0], "elements": "O O O O Si O O Si O O O Si O O Si O O Si O O O O O O O O O O Si O Si O Si O O Si O Si O O O O Si O Si O O Si O O Si Si Si O O Si O O O O O Si Si O Si Si O Si Si Si O O O O O O O O O O Hf Hf Hf Hf Hf O Hf O O Hf Hf O O O O O O O O Hf O O O Hf Hf O Hf O O Hf Hf O Hf O O Hf O O O O O O Hf O O Hf Hf Hf O O Hf Hf Hf O Hf O O O O O O O O O O O Ce O O O Ce O Ac Ce O O O Ce Ce O O O O O O Ac Ce", "tags": "01000010101100001000110010110110011101110110101010101000111111100011011021212121222121112212122222112212122111122221211112211211211122221111122111111111111111111111111", "positions_angstrom": [[1.927, 1.31, 7.86], [9.473, 0.571, 12.116], [3.949, 4.829, 6.089], [0.362, 1.265, 5.739], [1.901, 1.433, 6.227], [4.692, 8.739, 5.604], [8.538, 4.551, 11.26], [2.369, 4.428, 6.218], [1.434, 1.394, 12.474], [0.579, 6.617, 7.662], [3.199, 6.042, 11.066], [6.682, 7.566, 17.451], [9.398, 4.539, 7.44], [5.057, 4.369, 8.289], [8.849, 8.543, 6.284], [2.846, 0.21, 5.712], [0.788, 9.279, 12.226], [0.757, 1.27, 8.976], [10.086, 7.746, 5.563], [2.122, 8.178, 6.084], [7.31, 7.8, 15.983], [0.233, 3.686, 12.073], [7.41, 8.107, 5.651], [7.438, 3.297, 8.665], [5.375, 2.54, 10.185], [5.612, 6.641, 6.898], [4.834, 7.851, 9.661], [2.525, 8.472, 10.488], [5.364, 5.053, 6.858], [10.127, 6.131, 12.461], [3.299, 5.026, 12.352], [6.166, 9.104, 7.723], [8.04, 3.655, 7.188], [2.841, 3.554, 11.764], [0.161, 5.124, 9.79], [8.924, 8.096, 9.485], [9.86, 1.13, 8.172], [0.378, 0.223, 12.868], [2.231, 5.353, 13.571], [1.056, 2.449, 10.026], [2.357, 2.89, 5.665], [8.278, 9.318, 10.364], [7.494, 5.787, 10.989], [6.804, 4.389, 6.377], [1.458, 2.74, 11.58], [1.598, 4.3, 7.674], [7.56, 9.512, 13.059], [5.981, 8.136, 6.415], [4.779, 0.977, 12.318], [1.528, 5.65, 5.464], [5.53, 1.103, 10.892], [9.491, 1.085, 6.584], [6.049, 3.772, 9.411], [8.904, 10.156, 6.133], [3.611, 9.394, 7.91], [0.962, 7.053, 6.145], [4.747, 5.219, 13.019], [10.454, 8.011, 10.001], [8.12, 6.741, 9.835], [0.908, 10.414, 9.84], [6.206, 5.02, 10.419], [8.143, 10.233, 11.705], [3.788, 7.554, 10.891], [8.875, 8.168, 7.858], [4.966, 9.235, 8.802], [0.256, 5.11, 8.178], [4.524, 7.976, 12.258], [10.124, 5.039, 11.325], [3.306, 9.262, 6.311], [1.044, 9.02, 10.631], [5.147, 10.484, 9.793], [8.444, 2.309, 6.364], [2.527, 6.654, 24.474], [2.498, 0.113, 20.893], [2.523, 1.405, 24.477], [6.046, 0.285, 20.938], [6.025, 9.094, 24.533], [7.647, 0.779, 18.684], [4.272, 1.444, 22.523], [1.813, 7.685, 15.823], [9.526, 5.283, 23.003], [4.275, 2.698, 24.107], [0.776, 7.946, 24.104], [0.431, 7.28, 19.34], [7.774, 7.947, 24.104], [0.845, 5.445, 18.348], [7.725, 7.369, 20.47], [2.707, 2.563, 20.329], [7.774, 1.447, 22.522], [0.775, 2.696, 24.105], [0.943, 1.358, 20.364], [2.526, 9.095, 24.536], [4.891, 9.091, 14.743], [0.777, 4.168, 22.716], [0.771, 1.446, 22.521], [2.526, 3.846, 24.534], [9.524, 6.651, 24.475], [7.772, 6.696, 22.52], [5.901, 8.142, 20.604], [5.456, 4.841, 16.193], [6.023, 6.653, 24.474], [9.525, 3.842, 24.528], [9.509, 8.473, 20.335], [2.528, 0.033, 23.008], [9.592, 4.25, 18.682], [6.025, 1.404, 24.477], [6.025, 5.283, 23.004], [4.196, 4.904, 18.688], [4.238, 0.874, 18.484], [6.101, 4.316, 19.236], [3.953, 1.886, 16.814], [7.775, 9.42, 22.717], [6.025, 0.033, 23.007], [9.526, 9.091, 24.528], [6.026, 3.845, 24.531], [7.49, 1.64, 20.461], [4.273, 6.694, 22.518], [4.045, 3.582, 15.652], [6.84, 5.12, 14.892], [2.565, 5.457, 20.821], [2.678, 0.563, 16.092], [4.275, 4.168, 22.717], [4.275, 7.945, 24.105], [9.045, 0.117, 16.709], [7.67, 8.264, 18.57], [7.776, 2.698, 24.105], [7.565, 1.696, 16.713], [2.344, 4.196, 19.25], [4.275, 9.418, 22.718], [7.689, 1.935, 14.741], [4.239, 1.151, 20.382], [9.24, 9.94, 18.699], [9.527, 0.033, 23.005], [0.779, 9.419, 22.718], [2.526, 5.282, 23.004], [7.775, 4.169, 22.716], [9.425, 0.657, 20.712], [6.648, 5.905, 17.811], [5.641, 2.715, 20.319], [10.303, 8.317, 17.813], [7.997, 3.487, 19.666], [9.526, 1.401, 24.477], [0.774, 6.694, 22.52], [0.479, 0.528, 18.598], [7.092, 0.925, 11.351], [6.243, 5.623, 20.751], [0.645, 1.522, 16.296], [5.692, 0.923, 16.089], [10.287, 5.847, 15.436], [2.33, 7.862, 19.366], [6.036, 0.417, 13.972], [5.143, 8.041, 17.794], [9.012, 4.273, 14.111], [3.559, 8.647, 16.315], [2.236, 2.955, 17.527], [9.122, 3.074, 17.104], [9.168, 5.955, 19.807], [5.723, 7.037, 13.75], [1.855, 5.271, 15.572], [0.226, 0.02, 14.457], [4.292, 6.421, 15.701], [7.263, 6.579, 12.356], [0.341, 3.251, 19.772], [0.637, 3.19, 15.138], [6.169, 3.218, 17.411], [9.778, 8.255, 15.35], [4.176, 7.106, 20.165]]}, "structure_after_r2SCAN": {"cell_angstrom": [10.5, 10.5, 30.0], "elements": "O O O O Si O O Si O O O Si O O Si O O Si O O O O O O O O O O Si O Si O Si O O Si O Si O O O O Si O Si O O Si O O Si Si Si O O Si O O O O O Si Si O Si Si O Si Si Si O O O O O O O O O O Hf Hf Hf Hf Hf O Hf O O Hf Hf O O O O O O O O Hf O O O Hf Hf O Hf O O Hf Hf O Hf O O Hf O O O O O O Hf O O Hf Hf Hf O O Hf Hf Hf O Hf O O O O O O O O O O O Ce O O O Ce O Ac Ce O O O Ce Ce O O O O O O Ac Ce", "tags": "01000010101100001000110010110110011101110110101010101000111111100011011021212121222121112212122222112212122111122221211112211211211122221111122111111111111111111111111", "positions_angstrom": [[1.927, 1.31, 7.86], [9.43, 0.652, 11.96], [3.949, 4.829, 6.089], [0.362, 1.265, 5.739], [1.901, 1.433, 6.227], [4.692, 8.739, 5.604], [8.653, 4.619, 11.314], [2.369, 4.428, 6.218], [1.368, 1.412, 12.426], [0.579, 6.617, 7.662], [3.296, 5.937, 10.878], [6.355, 7.396, 17.108], [9.398, 4.539, 7.44], [5.057, 4.369, 8.289], [8.849, 8.543, 6.284], [2.846, 0.21, 5.712], [0.729, 9.269, 12.141], [0.757, 1.27, 8.976], [10.086, 7.746, 5.563], [2.122, 8.178, 6.084], [6.896, 7.597, 15.601], [0.338, 3.838, 12.103], [7.41, 8.107, 5.651], [7.438, 3.297, 8.665], [5.378, 2.585, 10.194], [5.612, 6.641, 6.898], [4.869, 7.84, 9.618], [2.531, 8.383, 10.49], [5.364, 5.053, 6.858], [10.264, 6.447, 12.256], [3.347, 4.891, 12.138], [6.166, 9.104, 7.723], [8.04, 3.655, 7.188], [2.884, 3.43, 11.552], [0.196, 5.168, 9.784], [8.914, 8.145, 9.462], [9.86, 1.13, 8.172], [0.307, 0.232, 12.728], [2.259, 5.266, 13.301], [0.895, 2.471, 10.018], [2.357, 2.89, 5.665], [8.268, 9.43, 10.229], [7.554, 5.816, 11.059], [6.804, 4.389, 6.377], [1.418, 2.759, 11.525], [1.598, 4.3, 7.674], [7.649, 9.386, 12.894], [5.981, 8.136, 6.415], [4.61, 0.921, 12.221], [1.528, 5.65, 5.464], [5.442, 1.129, 10.855], [9.491, 1.085, 6.584], [6.068, 3.805, 9.409], [8.904, 10.156, 6.133], [3.611, 9.394, 7.91], [0.962, 7.053, 6.145], [4.773, 5.02, 12.837], [10.455, 8.061, 9.915], [8.112, 6.828, 9.933], [1.014, 10.428, 9.831], [6.301, 5.024, 10.441], [8.111, 10.263, 11.608], [3.824, 7.473, 10.815], [8.875, 8.168, 7.858], [4.966, 9.235, 8.802], [0.256, 5.11, 8.178], [4.575, 7.877, 12.174], [10.225, 5.166, 11.334], [3.306, 9.262, 6.311], [1.077, 9.0, 10.556], [5.122, 10.517, 9.744], [8.444, 2.309, 6.364], [2.232, 6.553, 24.098], [2.208, -0.034, 20.518], [2.228, 1.304, 24.101], [5.742, 0.138, 20.57], [5.73, 8.993, 24.156], [7.321, 0.547, 18.347], [3.977, 1.343, 22.146], [1.5, 7.319, 15.366], [9.23, 5.182, 22.626], [3.98, 2.597, 23.73], [0.481, 7.845, 23.728], [0.158, 7.106, 18.802], [7.479, 7.846, 23.728], [0.564, 5.232, 17.892], [7.464, 7.172, 20.05], [2.396, 2.431, 19.999], [7.479, 1.346, 22.146], [0.48, 2.595, 23.729], [0.635, 1.198, 19.996], [2.231, 8.994, 24.16], [4.579, 8.897, 14.611], [0.482, 4.067, 22.34], [0.476, 1.345, 22.144], [2.23, 3.745, 24.158], [9.229, 6.55, 24.098], [7.477, 6.596, 22.144], [5.627, 7.966, 20.203], [5.065, 4.586, 16.014], [5.728, 6.552, 24.098], [9.23, 3.741, 24.152], [9.262, 8.262, 19.904], [2.232, -0.068, 22.631], [9.288, 4.088, 18.24], [5.73, 1.304, 24.101], [5.73, 5.182, 22.627], [3.92, 4.68, 18.263], [3.963, 0.746, 18.151], [5.833, 4.132, 18.95], [3.61, 1.629, 16.456], [7.48, 9.319, 22.34], [5.73, -0.068, 22.631], [9.231, 8.99, 24.152], [5.731, 3.744, 24.155], [7.213, 1.457, 20.094], [3.978, 6.594, 22.141], [3.68, 3.369, 15.339], [6.555, 4.807, 14.822], [2.279, 5.358, 20.388], [2.376, 0.234, 15.844], [3.98, 4.067, 22.341], [3.98, 7.844, 23.728], [8.792, 0.087, 16.402], [7.375, 8.131, 18.172], [7.48, 2.597, 23.729], [7.226, 1.506, 16.462], [2.052, 4.016, 18.867], [3.98, 9.317, 22.342], [7.399, 1.624, 14.458], [3.946, 1.03, 20.04], [8.935, 9.698, 18.278], [9.232, -0.068, 22.629], [0.484, 9.318, 22.342], [2.23, 5.182, 22.628], [7.48, 4.068, 22.339], [9.131, 0.487, 20.368], [6.353, 5.776, 17.583], [5.363, 2.568, 20.027], [10.002, 8.145, 17.343], [7.728, 3.295, 19.282], [9.23, 1.3, 24.101], [0.479, 6.593, 22.144], [0.214, 0.277, 18.272], [6.971, 0.894, 11.4], [5.956, 5.47, 20.42], [0.299, 1.209, 16.081], [5.388, 0.748, 15.783], [9.968, 5.442, 15.025], [2.1, 7.661, 18.678], [5.813, 0.043, 13.772], [4.827, 7.883, 17.5], [8.557, 3.755, 13.906], [3.116, 8.356, 16.09], [1.93, 2.714, 17.198], [8.75, 2.938, 16.674], [8.875, 5.779, 19.338], [5.594, 6.825, 13.766], [1.506, 4.877, 15.19], [0.042, -0.106, 14.269], [4.055, 6.242, 15.494], [7.36, 6.464, 12.518], [0.036, 3.051, 19.309], [0.351, 2.884, 14.845], [5.858, 3.005, 17.153], [9.671, 7.767, 14.271], [3.897, 6.97, 19.735]]}, "run_times": ["melt and quench of 2 cells with the learned potential PET-MAD, 64 runs (167 atoms): 2,176 to 5,663 s each on 4 vCPUs (AMD EPYC, Intel Xeon).", "r²SCAN relaxation, 126 runs (167 atoms): 623 to 8,731 s each on 16 vCPUs (AMD EPYC, Intel Xeon).", "HSE06 single point, 4 runs (167 atoms): 1,169 to 1,828 s each on 16 vCPUs (AMD EPYC, Intel Xeon).", "r²SCAN relaxation, with no result as it passed its time limit: 21,604 s on 16 vCPUs (Intel Xeon)."]}